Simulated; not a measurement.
{"formula": "MgZnBr4", "space_group": "C2/m", "property": "Bader charges", "method": {"name": "r²SCAN+rVV10, with Bader's analysis of the density", "program": "our DFT code", "known_error": "In our tests on over 100 crystals, our DFT code's and VASP's mean charges of an element differed by 0.01 e in the median, and by about 0.3 e at most, in perchlorates, where our DFT code's match a calculation with all the electrons."}, "notes": ["Sites are numbered by element in the order of the structure's list, and are given only where an element's atoms differ by 0.05 e or more.", "A Bader charge is not an oxidation state: in a salt it's usually smaller, and in an alloy it also counts how the atoms share the space.", "Our own script averages the atoms' charges, and gives any maximum of the density on a bond between two like atoms of a non-metal or metalloid to those atoms.", "The remaining notes are on the crystal's structure and ground state.", "The gap of a halide in r²SCAN+rVV10 is typically 25 to 35% too narrow, by our tests."], "values": {"mean_charges_e": {"Mg": 1.71, "Zn": 1.09, "Br": -0.7}, "charges_of_unlike_sites_e": {"Br1": -0.65, "Br2": -0.75}, "mean_basin_volumes_Å3": {"Mg": 5.8, "Zn": 11.4, "Br": 34.2}}, "structure": {"cell": {"a": 14.089, "b": 3.776, "c": 6.543, "beta": 117.65}, "sites": [["Mg", "2a", 0, 0, 0], ["Zn", "2d", 0, 0.5, 0.5], ["Br", "4i", 0.1189, 0, 0.4571], ["Br", "4i", 0.3803, 0, 0.0516]], "relaxed_in": "r²SCAN+rVV10", "starting_structure": "a calculated one from the Alexandria database"}, "ground_state": {"method": "r²SCAN+rVV10", "program": "our DFT code", "energy_above_hull_meV_per_atom": 25, "magnetic_order": "none"}, "run_times": {"this_property": ["Our DFT code, r²SCAN+rVV10 single point with Bader charges (6 atoms, 240 k-points): 22 s on 4 vCPUs (Intel Xeon)."]}}